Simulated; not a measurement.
{"series": "Interstitials at interface 1, in a stack of amorphous SiO₂ between TiN(001) electrodes with 1.7 more O per nm², by the element", "what_changes": "the element", "about": "These values are gathered from the members' own records, and the series may have further members that aren't given here. A pair of members is compared in the methods that have both. The methods disagree on it if two put it in opposite orders, each by more than any stated margin, and it's otherwise too close to tell if one is within that margin. Signs are counted likewise. A percentage is null where the mean size is within the margin. Agreement between methods doesn't show that they're right.", "quantities": [{"quantity": "the formation energy at the electrode's Fermi level, with atoms from their elements, in eV", "methods_and_checks": ["Plane-wave PAW DFT, with waves that fade out about a cutoff of 510 eV and end at 561, a shifted 2×2×1 k-mesh and 0.2 eV of Gaussian smearing, extrapolated to none. The meta-GGA r²SCAN relaxed all the atoms, and so did the screened hybrid HSE06 for a defect that was put over 3.5 Å into the oxide. The other values, with the meta-GGA LAK's and the GGA PBEsol's, are single points on r²SCAN's structures. Each functional's last run had a search for lower electronic states, and a free spin unless a note says otherwise. A hybrid gives the oxide the widest gap of these, and is the least suited to the metal. Against 10 measured barriers for electrons, in stacks with stoichiometric interfaces, HSE06 was 1.34 eV off on average (42% of their size), mostly too low. That failed our check, as it did no better between like cases than predicting no change. Against 8 measured barriers for electrons, in stacks with oxidised interfaces, HSE06 was 0.80 eV off on average (25% of their size), mostly too low. That failed our check, as it did no better between like cases than predicting no change. A defect's shift of the barrier had the measured sign in 9 of 9 cases in HSE06, as a median over sites, though 7 of those medians were under 0.1 eV. No formation energy or size of a shift was checked. The cell is neutral, so any charge on the defect comes from the electrodes, whose Fermi level sets it. Every value is for this cell's 8.6 × 10¹³ defects per cm², with no correction to a lone defect. Inside the oxide that density favours smaller charges, lowers a positive defect's levels and raises a negative one's. No value has vibrations or temperature."], "members": [{"member": "F, 2.0 Å from the electrode's outer plane at interface 1", "HSE06": -4.65, "LAK": -4.81, "r²SCAN": -4.79, "PBEsol": -4.58}, {"member": "H, 2.0 Å from the electrode's outer plane at interface 1", "HSE06": -0.25, "LAK": -0.26, "r²SCAN": -0.24, "PBEsol": -0.34}, {"member": "N, 2.0 Å from the electrode's outer plane at interface 1", "note": "The barrier's shift is this form's, and not the defect's in general. In r²SCAN another form is 0.08 eV higher, and at this cell's density shifts it by +0.44 eV instead of +0.25.", "HSE06": 0.3, "LAK": -0.09, "r²SCAN": 0.15, "PBEsol": 0.59}, {"member": "O, 2.0 Å from the electrode's outer plane at interface 1", "HSE06": -3.89, "LAK": -3.99, "r²SCAN": -3.95, "PBEsol": -3.72}], "agreement": {"margin": 0.05, "all methods": {"on_each_member's_sign": {"agree": 3, "disagree": 1}, "on_each_pair's_order": {"agree": 6, "disagree": 0}}, "LAK against HSE06": {"on_each_member's_sign": {"agree": 3, "disagree": 1}, "on_each_pair's_order": {"agree": 6, "disagree": 0}, "mean_difference": -0.165, "mean_absolute_difference_as_percent_of_the_mean_size": 7.3, "mean_absolute_difference_in_changes_between_members_as_percent_of_their_mean_size": 6.5}, "r²SCAN against HSE06": {"on_each_member's_sign": {"agree": 4, "disagree": 0}, "on_each_pair's_order": {"agree": 6, "disagree": 0}, "mean_difference": -0.085, "mean_absolute_difference_as_percent_of_the_mean_size": 4.0, "mean_absolute_difference_in_changes_between_members_as_percent_of_their_mean_size": 3.0}, "PBEsol against HSE06": {"on_each_member's_sign": {"agree": 4, "disagree": 0}, "on_each_pair's_order": {"agree": 6, "disagree": 0}, "mean_difference": 0.11, "mean_absolute_difference_as_percent_of_the_mean_size": 6.8, "mean_absolute_difference_in_changes_between_members_as_percent_of_their_mean_size": 6.7}}}, {"quantity": "the shift of the electron barrier at the nearer interface, in eV", "methods_and_checks": ["Plane-wave PAW DFT, with waves that fade out about a cutoff of 510 eV and end at 561, a shifted 2×2×1 k-mesh and 0.2 eV of Gaussian smearing, extrapolated to none. The meta-GGA r²SCAN relaxed all the atoms, and so did the screened hybrid HSE06 for a defect that was put over 3.5 Å into the oxide. The other values, with the meta-GGA LAK's and the GGA PBEsol's, are single points on r²SCAN's structures. Each functional's last run had a search for lower electronic states, and a free spin unless a note says otherwise. A hybrid gives the oxide the widest gap of these, and is the least suited to the metal. Against 10 measured barriers for electrons, in stacks with stoichiometric interfaces, HSE06 was 1.34 eV off on average (42% of their size), mostly too low. That failed our check, as it did no better between like cases than predicting no change. Against 8 measured barriers for electrons, in stacks with oxidised interfaces, HSE06 was 0.80 eV off on average (25% of their size), mostly too low. That failed our check, as it did no better between like cases than predicting no change. A defect's shift of the barrier had the measured sign in 9 of 9 cases in HSE06, as a median over sites, though 7 of those medians were under 0.1 eV. No formation energy or size of a shift was checked. The cell is neutral, so any charge on the defect comes from the electrodes, whose Fermi level sets it. Every value is for this cell's 8.6 × 10¹³ defects per cm², with no correction to a lone defect. Inside the oxide that density favours smaller charges, lowers a positive defect's levels and raises a negative one's. No value has vibrations or temperature."], "members": [{"member": "F, 2.0 Å from the electrode's outer plane at interface 1", "HSE06": 0.29, "LAK": 0.28, "r²SCAN": 0.28, "PBEsol": 0.27}, {"member": "H, 2.0 Å from the electrode's outer plane at interface 1", "HSE06": 0.26, "LAK": 0.26, "r²SCAN": 0.26, "PBEsol": 0.24}, {"member": "N, 2.0 Å from the electrode's outer plane at interface 1", "note": "The barrier's shift is this form's, and not the defect's in general. In r²SCAN another form is 0.08 eV higher, and at this cell's density shifts it by +0.44 eV instead of +0.25.", "HSE06": 0.26, "LAK": 0.25, "r²SCAN": 0.25, "PBEsol": 0.22}, {"member": "O, 2.0 Å from the electrode's outer plane at interface 1", "HSE06": 0.4, "LAK": 0.38, "r²SCAN": 0.38, "PBEsol": 0.34}], "agreement": {"margin": 0.02, "all methods": {"on_each_member's_sign": {"agree": 4, "disagree": 0}, "on_each_pair's_order": {"agree": 4, "disagree": 0, "too_close_to_tell": 2}}, "LAK against HSE06": {"on_each_member's_sign": {"agree": 4, "disagree": 0}, "on_each_pair's_order": {"agree": 4, "disagree": 0, "too_close_to_tell": 2}, "mean_difference": -0.01, "mean_absolute_difference_as_percent_of_the_mean_size": 3.3, "mean_absolute_difference_in_changes_between_members_as_percent_of_their_mean_size": 13.3}, "r²SCAN against HSE06": {"on_each_member's_sign": {"agree": 4, "disagree": 0}, "on_each_pair's_order": {"agree": 4, "disagree": 0, "too_close_to_tell": 2}, "mean_difference": -0.01, "mean_absolute_difference_as_percent_of_the_mean_size": 3.3, "mean_absolute_difference_in_changes_between_members_as_percent_of_their_mean_size": 13.3}, "PBEsol against HSE06": {"on_each_member's_sign": {"agree": 4, "disagree": 0}, "on_each_pair's_order": {"agree": 5, "disagree": 0, "too_close_to_tell": 1}, "mean_difference": -0.035, "mean_absolute_difference_as_percent_of_the_mean_size": 11.6, "mean_absolute_difference_in_changes_between_members_as_percent_of_their_mean_size": 31.1}}}]}